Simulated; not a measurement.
{"fragment": "Al(Me-amd)(C2H5)2", "formula": "AlC8H19N2", "abbreviations": {"Me-amd": "N,N'-dimethylacetamidinate, C4H9N2"}, "face": "Ni₂Al₃(10-11)", "about": "Part of a network of reactions for the thermal atomic layer deposition of Ni2Al3 on itself. The slab was cut from the crystal at rev-vdW-DF2's lattice (a = 4.023, c = 4.895 Å), and is 8.5 Å thick, with its lowest 56% of atoms held and Al outermost. In rev-vdW-DF2 it had the lowest surface energy of 27 endings of 9 low-index faces that aren't polar, each in its smallest cell, at chemical potentials midway between those of the film's equilibria with its two neighbouring solids. In rev-vdW-DF2's tests of this slab with Cl, CO and an adatom, a finer k-mesh than the energies' moved an energy of adsorption by up to 0.01 eV (0.9%), a wider cell (where the site was the same) by 0.01 eV (0.9%), and more held layers by 0.04 eV (2.9%), where the percentages are of those energies' mean size.", "method": "Plane-wave PAW DFT. rev-vdW-DF2 made the structures and vibrations, from starts that learned potentials proposed, and r²SCAN+rVV10, optB88-vdW and RPBE are single points on those structures. optB88-vdW is close kin to rev-vdW-DF2, so their agreement shows little, and RPBE has no dispersion, so it binds large fragments too weakly. A star marks what is adsorbed. Each fragment is alone in its cell on a clean face, where a film that grows is crowded and rough. Energies are electronic, with no zero-point energy unless they say so. The slab is Al96Ni48, with its lowest 80 atoms held, in a cell of 1.93 nm² by 30 Å, with a dipole correction. Its k-mesh is 2×2 shifted for structures and 3×3 for energies, which are extrapolated from a Gaussian smearing of 0.2 eV. Each energy had a search for lower electronic states. rev-vdW-DF2's also tested for a magnet, and the other methods have spin only where it found one. Free molecules and solids were relaxed in rev-vdW-DF2 too, in cells and meshes of their own, and each method has one cutoff for them and the slab. Atoms count as bonded within 1.22 times the sum of their covalent radii plus 0.1 Å, and hollows of different stacking aren't told apart. Wavenumbers are with the slab held still, so by the reduced mass the stretch of a bond to one of its atoms is too low, by up to about half where that atom is much the lighter.", "search": "The learned potential PET-MAD relaxed 112 starts, which were made by docking it at random sites. It then tried 96 changes to the lowest. Another learned potential relaxed 144 more starts. DFT relaxed 4 of the proposed structures.", "known_errors": ["Against 9 binding energies of H, O and small molecules on Ru, Rh and Ir, derived from measurements, the mean absolute error was 0.33 eV (29% of the mean size) in rev-vdW-DF2, 0.49 (43%) in r²SCAN+rVV10, 0.33 (29%) in optB88-vdW and 0.29 (25%) in RPBE. In rev-vdW-DF2, all of them were too strong. RPBE's error is mostly that of NH₃ and two alkanes, which it binds too weakly or not at all. In rev-vdW-DF2, 7 differences between them of over 0.2 eV (0.61 on average) were 25% off, and 100% had the right sign. So rev-vdW-DF2 missed our pass mark (0.2 eV and 25%, with differences under 50% off and 85% right in sign). Trends between faces are barely tested. No measured case had a halogen, a precursor or a large ligand, or was on Mo or a compound.", "In all 26 whole reactions that were checked against tabulated enthalpies (of metal halides, carbonyls and RuO₄), all four methods put the way from the gaseous precursor to the film too far uphill, by a mean 1.6 to 1.9 eV a molecule (47% to 57% of the mean size). Their spread doesn't show this error, and how it's shared among the steps is unknown.", "A random 75 early fragments were searched again, about three times as hard and from another seed. In rev-vdW-DF2 that found a state over 0.1 eV lower (3% of a mean formation energy) in 6 of them, by at most 0.8 eV. The larger ones among them had had about 50 to 65 starts on PET-MAD, where later ones have 112."], "first_starts_that_became_something_else_on_PET-MAD": {"Al(Me-amd)(C2H5)* + C2H5*": 8}, "adsorption_energy_eV": {"reaction": "Al(Me-amd)(C2H5)2(g) → Al(Me-amd)(C2H5)2*", "rev-vdW-DF2": -2.3, "r²SCAN+rVV10": -2.45, "optB88-vdW": -2.45, "RPBE": -0.4, "range": "2.05 eV, 108% of their mean size (0.15 eV without RPBE)", "signs": "agree"}, "formation_energy_eV": {"reaction": "Al(solid) + 8 CH4(g) + 2 NH3(g) → Al(Me-amd)(C2H5)2* + 9.5 H2(g)", "rev-vdW-DF2": 3.84, "r²SCAN+rVV10": 4.56, "optB88-vdW": 3.36, "RPBE": 7.16, "range": "3.80 eV, 80% of their mean size (1.20 eV without RPBE)", "signs": "agree"}, "desorption": {"about": "Whole, by detailed balance with an ideal gas, assuming that every collision sticks with no barrier, on 15 sites a nm². It may react sooner. The adsorbate's atoms vibrate harmonically on a rigid slab, with imaginary modes and those under 50 cm⁻¹ raised to that, which understates the entropy of what is loosely bound.", "°C": [200, 300, 400], "rev-vdW-DF2_zero_point_change_on_adsorbing_eV": 0.04, "free_energy_of_adsorption_at_10_Pa_eV": {"rev-vdW-DF2": [-0.52, -0.15, 0.22], "r²SCAN+rVV10": [-0.67, -0.3, 0.07], "optB88-vdW": [-0.67, -0.3, 0.06]}, "log10_rate_constant_per_s": {"rev-vdW-DF2": [-1.7, 2.4, 5.4], "r²SCAN+rVV10": [-3.4, 1.1, 4.2], "optB88-vdW": [-3.4, 1.1, 4.2], "range": [1.7, 1.3, 1.2]}, "unbound_at_this_structure_or_too_weakly_bound_for_a_rate_in": ["RPBE"]}, "in_rev-vdW-DF2": {"bonded": "N to 1 Al (×2); C to 1 Al", "bonds_to_the_slab_Å": {"N20–Al(s)": [2.01], "C21–Al(s)": [2.05], "N26–Al(s)": [2.01]}, "own_bonds_Å": {"Al1–C2": 2.0, "C2–C5": 1.54, "Al1–C9": 2.0, "C9–C12": 1.54, "Al1–N20": 1.98, "C16–N20": 1.48, "Al1–C21": 2.48, "N20–C21": 1.56, "C21–C22": 1.52, "Al1–N26": 1.98, "C21–N26": 1.56, "N26–C27": 1.48}, "bader_charge_e": -1.69, "bader_charges_e": {"Al1": 2.31, "C2": -0.67, "C5": 0.02, "C9": -0.62, "C12": 0.03, "C16": 0.29, "N20": -1.45, "C21": -0.12, "C22": 0.01, "N26": -1.45, "C27": 0.29}, "work_function_eV": {"clean": 3.88, "with_it": 3.74}, "largest_move_of_a_slab_atom_Å": 0.42, "wavenumbers_cm-1": "52 62 66 93 98 103 115 134 150 189 193 204 210 219 234 240 257 268 274 300 324 338 343 357 407 490 508 520 548 576 603 620 642 673 748 878 902 926 937 966 976 981 1018 1027 1048 1070 1102 1105 1125 1154 1163 1180 1200 1221 1348 1352 1362 1372 1389 1395 1401 1416 1422 1437 1440 1443 1449 1449 1456 1457 1463 2869 2871 2881 2898 2901 2917 2919 2927 2945 2946 2957 2959 2964 2982 2986 2992 2993 2997 3000", "poses_and_their_eV_above_it_on_the_structures_mesh": [["N to 1 Al (×2); C to 1 Al", 0.0], ["N to 1 Al (×2); C to 1 Al", 0.07], ["N to 1 Al (×2); C to 1 Al", 0.13], ["Al to 2 Al; N to 1 Al (×2)", 0.39]], "structure_Å": "Al1 0.00 0.00 3.06; C2 1.64 -1.14 2.91; H3 1.34 -2.06 3.44; H4 1.96 -1.51 1.92; C5 2.84 -0.49 3.61; H6 3.18 0.42 3.07; H7 2.59 -0.17 4.64; H8 3.70 -1.17 3.68; C9 -0.28 0.21 5.03; H10 0.51 0.89 5.41; H11 -1.23 0.73 5.28; C12 -0.22 -1.11 5.81; H13 0.75 -1.61 5.68; H14 -0.37 -0.98 6.89; H15 -0.99 -1.83 5.47; C16 -0.13 2.90 2.96; H17 -0.46 2.77 4.00; H18 -0.63 3.80 2.54; H19 0.96 3.11 2.97; N20 -0.36 1.70 2.12; C21 -1.84 1.25 1.97; C22 -2.76 1.86 3.02; H23 -3.79 1.50 2.87; H24 -2.81 2.95 2.87; H25 -2.48 1.67 4.07; N26 -1.71 -0.30 2.12; C27 -2.74 -0.96 2.95; H28 -2.74 -0.60 3.99; H29 -3.76 -0.83 2.54; H30 -2.53 -2.05 2.97; Al(s) 0.38 1.99 0.26; Al(s) -2.49 1.68 0.07; Al(s) -1.69 -1.09 0.26"}, "run_times": ["a search for a fragment's poses with the learned potential PET-MAD (174 atoms): 1,570 s on 16 vCPUs (Intel Xeon).", "relaxations with a learned potential, and not DFT (174 atoms): 52 s on one shared H100.", "rev-vdW-DF2 relaxation of a slab, 5 runs (144 to 174 atoms): 128 to 2,112 s each on 16 vCPUs (AMD EPYC, Intel Xeon).", "a run of the DFT code that needed more memory, 2 runs (144 to 174 atoms): 249 to 572 s each on 16 vCPUs (AMD EPYC, Intel Xeon).", "rev-vdW-DF2 single point on a slab, with a search for lower electronic states, 2 runs (144 to 174 atoms): 306 to 515 s each on 32 vCPUs (AMD EPYC).", "r²SCAN+rVV10 single point on a slab, with a search for lower electronic states, 2 runs (144 to 174 atoms): 364 to 448 s each on 16 vCPUs (AMD EPYC, Intel Xeon).", "optB88-vdW single point on a slab, with a search for lower electronic states, 2 runs (144 to 174 atoms): 157 to 301 s each on 16 vCPUs (AMD EPYC, Intel Xeon).", "RPBE single point on a slab, with a search for lower electronic states, 2 runs (144 to 174 atoms): 221 to 268 s each on 16 vCPUs (Intel Xeon).", "rev-vdW-DF2 single point on a slab, with a search for lower electronic states (144 atoms): 91 s on 16 vCPUs (Intel Xeon).", "rev-vdW-DF2 force constants of an adsorbate by finite differences in the DFT code, 5 runs (174 atoms): 1,487 to 5,555 s each on 16 vCPUs (AMD EPYC, Intel Xeon)."]}